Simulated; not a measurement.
{"formula": "C10H16Ga2", "space_group": "P2_1/c", "property": "electric field gradients and quadrupole couplings", "method": {"name": "r²SCAN+rVV10", "program": "dft", "known_error": "In our tests on 74 crystals, 83 quadrupole couplings of various elements lay typically 10% from the measured ones, and within 25% four times in five, though small ones can be far off."}, "notes": ["The gradients are for atoms at rest. Vzz is the tensor's principal value of largest size. A coupling is the size of eQVzz/h, for the isotope's tabulated quadrupole moment Q (Stone, IAEA, INDC(NDS)-0833, 2021). A site's number counts its element's sites in the structure's order.", "Our tests had no ²H. Where water or a CH₃, NH₃ or NH₄ group turns, a measured coupling is an average, and can be far smaller.", "The remaining notes are on the crystal's structure and ground state.", "In a crystal of molecules, the gap in r²SCAN+rVV10 was typically 35 to 45% narrower than by G₀W₀ in our tests."], "structure": {"cell": {"a": 5.606, "b": 14.624, "c": 7.464, "beta": 124.2}, "sites": [["Ga", "4e", 0.0536, 0.1364, 0.0996], ["C", "4e", 0.0433, 0.7355, 0.6108], ["C", "4e", 0.2181, 0.0241, 0.8411], ["C", "4e", 0.2657, 0.5557, 0.4616], ["C", "4e", 0.4331, 0.1185, 0.3681], ["C", "4e", 0.4474, 0.0782, 0.8793], ["H", "4e", -0.0013, 0.0435, 0.7123], ["H", "4e", 0.0604, 0.2003, 0.4706], ["H", "4e", 0.0344, 0.215, 0.7898], ["H", "4e", 0.2752, 0.7471, 0.717], ["H", "4e", 0.4184, 0.0738, 0.4788], ["H", "4e", 0.4015, 0.1395, 0.7826], ["H", "4e", 0.4176, 0.5879, 0.1648], ["H", "4e", 0.4768, 0.6838, 0.0511]], "relaxed_in": "r²SCAN+rVV10", "starting_structure": "a measured one from the Crystallography Open Database"}, "values": {"sites": {"Ga": {"Vzz_1e21_V_per_m2": 36.3, "asymmetry": 0.13, "Vzz_axis": "at 89° to its shortest bond (to C)", "isotope": "69Ga", "quadrupole_coupling_size_MHz": 150, "highest_NQR_line_MHz": 75.2}, "C1": {"Vzz_1e21_V_per_m2": -0.72, "asymmetry": 0.36}, "C2": {"Vzz_1e21_V_per_m2": 3.23, "asymmetry": 0.17}, "C3": {"Vzz_1e21_V_per_m2": 4.01, "asymmetry": 0.33}, "C4": {"Vzz_1e21_V_per_m2": -0.62, "asymmetry": 0.17}, "C5": {"Vzz_1e21_V_per_m2": 3.23, "asymmetry": 0.2}, "H1": {"Vzz_1e21_V_per_m2": 2.77, "asymmetry": 0.06, "isotope": "2H", "quadrupole_coupling_size_MHz": 0.191, "highest_NQR_line_MHz": 0.146}, "H2": {"Vzz_1e21_V_per_m2": 2.91, "asymmetry": 0.03, "isotope": "2H", "quadrupole_coupling_size_MHz": 0.201, "highest_NQR_line_MHz": 0.152}, "H3": {"Vzz_1e21_V_per_m2": 2.9, "asymmetry": 0.03, "isotope": "2H", "quadrupole_coupling_size_MHz": 0.2, "highest_NQR_line_MHz": 0.152}, "H4": {"Vzz_1e21_V_per_m2": 2.91, "asymmetry": 0.04, "isotope": "2H", "quadrupole_coupling_size_MHz": 0.201, "highest_NQR_line_MHz": 0.153}, "H5": {"Vzz_1e21_V_per_m2": 2.88, "asymmetry": 0.04, "isotope": "2H", "quadrupole_coupling_size_MHz": 0.199, "highest_NQR_line_MHz": 0.151}, "H6": {"Vzz_1e21_V_per_m2": 2.85, "asymmetry": 0.06, "isotope": "2H", "quadrupole_coupling_size_MHz": 0.197, "highest_NQR_line_MHz": 0.151}, "H7": {"Vzz_1e21_V_per_m2": 2.87, "asymmetry": 0.03, "isotope": "2H", "quadrupole_coupling_size_MHz": 0.198, "highest_NQR_line_MHz": 0.15}, "H8": {"Vzz_1e21_V_per_m2": 2.92, "asymmetry": 0.04, "isotope": "2H", "quadrupole_coupling_size_MHz": 0.202, "highest_NQR_line_MHz": 0.153}}}, "ground_state": {"method": "r²SCAN+rVV10", "program": "dft", "energy_above_hull_meV_per_atom": 149, "magnetic_order": "none"}, "notes_on_the_results": {"notes": ["Among the atoms of Ga, Vzz lies along 2 different directions.", "By Löwdin's projections, Ga's p orbital along the axis of Vzz holds 0.19 electrons, and the two across it 0.56 each on average. These counts move charge from anions to cations, so they compare only between sites with like neighbours, and to about 0.03 electron. In our tests such counts followed large changes of a gradient, but not always those of about 10%.", "The remaining notes are on the crystal's structure and ground state.", "Its volume ends 8% smaller than in the measured structure from which it began. The calculation leaves out thermal and zero-point expansion."]}, "run_times": {"this_property": ["r²SCAN+rVV10 single point with electric field gradients (56 atoms, 80 k-points): 16 s on 16 vCPUs (AMD EPYC).", "r²SCAN+rVV10 single point (56 atoms, 80 k-points): 16 s on 16 vCPUs (AMD EPYC).", "Together these used 8.5 vCPU-minutes."]}}